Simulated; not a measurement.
{"material": "amorphous SiO₂/largely crystalline HfO₂ with an oxide layer of 75% Tl and 25% La", "family": "dipole layers between amorphous silica and largely crystalline hafnia", "design": {"dopant": "Tl", "codopant": "La", "share": 25}, "added_cations_1e14_per_cm2": {"La": 1.81, "Tl": 5.44}, "method": "Learned potentials made this structure. NEP89 quenched the two films, and PET-MAD relaxed them, and then, with every mass set to 25 u, melted the middle of the stack at 5000 K, held it at 3200 K for 4.5 ps, cooled it to 1400 K in 9 ps and then to 100 K, and relaxed it. r²SCAN at 500 eV (PAW, Γ point, dipole correction) then relaxed it for up to 12 steps, towards 0.12 eV/Å. Atoms tagged 0 stayed where the potentials put them, and those tagged 2 moved as one body. The undoped stacks' and crystalline oxides' values were calculated beforehand in the DFT code, with the same PAW files. A threshold shift is the vacuum step of a blank, which is the same stack with a layer of HfO₂, less this stack's.", "check_against_measurements": "This method missed its check: for six elements, differences between mean shifts were 0.32 V off, where 0.25 was allowed and predicting no change gives 0.44. That supports a large change's direction, and not its size. The other quantities are unchecked. No measured shift was compared for Tl.", "limits": "There is no silicon channel, gate metal or fixed charge, and the layer was put at the interface by hand. The potentials have no explicit long-range electrostatics. PET-MAD's energies favour large dipoles more than r²SCAN's do, so it probably exaggerates differences between layers. The slab's free faces can set its gap. The melt's height is fixed by an assumed volume for each oxide, which the added thickness mostly repeats.", "note": "This is one small glass. Its step scatters from glass to glass by 0.6 to 1.2 V, depending on the layer, so only the mean of many is a prediction. A state's shares are as the DFT code divides it among the atoms, and another division would give other shares.", "zero_of_the_shifts": "The blank only adds HfO₂ to HfO₂, which should shift nothing, yet its vacuum step lies 0.26 ± 0.05 V from that of the stack with no layer, for an unknown cause. So the zero of these shifts is unsure by about that much, and those from the blank were mostly more negative than the measured ones.", "threshold_shift_of_all_cells_V": {"mean": -1.09, "standard_error": 0.087, "cells": 125, "mean_from_the_stack_with_no_layer": -0.82}, "r2SCAN": {"vacuum_step_hafnia_less_silica_eV": -0.898, "slab_gap_eV": 3.409, "highest_filled_state_shares": {"O": 0.6, "Si": 0.01, "Hf": 0.02, "La": 0.01, "Tl": 0.36}, "lowest_empty_state_shares": {"O": 0.41, "Si": 0.0, "Hf": 0.59, "La": 0.0, "Tl": 0.0}, "threshold_shift_V": -0.777, "largest_force_left_eV_per_angstrom": 0.078, "dopants": {"La": {"effective_coordination_number": 5.9, "oxygen_bond_angstrom": 2.446, "share_of_its_oxygens_on_Si": 0.33, "share_of_its_oxygens_on_Hf": 0.67}, "Tl": {"effective_coordination_number": 3.06, "oxygen_bond_angstrom": 2.541, "share_of_its_oxygens_on_Si": 0.56, "share_of_its_oxygens_on_Hf": 0.5}}, "Si_O_Si_bridges": 45, "oxygens_on_one_Si": 6, "O_O_bonds": 0}, "structure_from_the_learned_potentials": {"cell_angstrom": [10.5, 10.5, 29.0], "elements": "O O O Si O O O Si Si Si O O O O Si O O O O O O O O O O Si Si O O O Si Si O Si O O Si O O O Si Si Si O Si O O Si O O O O O O O O Si O Si O O Si Si O Si O Si Si O Si O O O Hf O O Hf O O Hf O O O Hf O O Hf Hf Hf O O Hf Hf O O O Hf Hf O O O O O O O Hf O Hf Hf Hf O O O O O O O Hf O O Hf O O Hf O Hf O O O Hf Hf O Hf O O O O O O O O Hf Hf O La Tl Tl O La Tl Tl O O O O O Tl Tl", "tags": "10011101101011011000001010011010111000100000101001110010001011000011011122122111111212222111221121222212211112121222111122112111111121211222212111111111111111", "positions_angstrom": [[7.327, 10.338, 11.806], [8.244, 7.063, 5.027], [1.873, 1.411, 6.846], [3.459, 3.985, 13.013], [3.44, 5.516, 12.356], [2.281, 6.377, 10.075], [1.326, 9.439, 7.115], [6.488, 6.288, 10.484], [9.903, 2.59, 9.537], [7.905, 9.722, 8.322], [7.244, 2.556, 12.101], [9.821, 8.393, 6.305], [6.695, 5.086, 11.578], [2.129, 3.264, 12.416], [4.308, 3.884, 6.235], [3.021, 1.171, 11.086], [5.79, 3.182, 9.955], [9.495, 9.501, 8.652], [7.973, 9.884, 5.111], [5.726, 4.216, 5.512], [7.394, 2.097, 5.379], [3.8, 10.243, 7.34], [8.83, 1.011, 13.394], [7.485, 3.846, 7.428], [7.387, 5.947, 9.175], [7.238, 3.66, 5.815], [0.405, 1.994, 6.595], [0.888, 2.674, 10.184], [4.886, 6.299, 10.191], [1.698, 5.361, 7.582], [3.032, 10.121, 14.06], [2.68, 9.256, 7.963], [3.413, 4.087, 10.194], [3.279, 10.072, 11.034], [8.982, 1.59, 10.496], [7.784, 0.582, 7.441], [1.443, 4.853, 6.051], [3.001, 4.612, 5.541], [4.875, 3.342, 12.495], [8.394, 4.509, 5.037], [8.338, 4.94, 8.286], [3.43, 1.327, 7.236], [1.965, 6.646, 8.521], [0.536, 7.417, 8.578], [6.415, 9.357, 10.91], [4.382, 4.26, 7.839], [9.215, 4.077, 9.374], [0.031, 8.687, 7.708], [7.431, 8.528, 7.284], [2.577, 9.556, 9.624], [4.588, 10.258, 14.485], [4.841, 9.634, 11.067], [0.649, 3.451, 5.958], [0.347, 5.81, 5.248], [6.79, 9.783, 9.419], [4.195, 2.248, 6.148], [9.213, 5.822, 5.563], [9.158, 5.789, 7.19], [6.144, 3.537, 11.509], [9.852, 1.128, 5.715], [2.533, 1.148, 14.206], [1.664, 2.009, 11.465], [8.248, 0.815, 5.887], [3.086, 7.684, 7.902], [8.273, 8.459, 5.868], [10.147, 2.132, 7.991], [3.52, 5.612, 10.737], [4.378, 3.324, 9.159], [3.798, 1.894, 8.708], [8.194, 1.25, 11.937], [2.745, 9.492, 12.508], [6.814, 7.772, 11.1], [9.222, 1.02, 21.698], [5.298, 9.857, 22.398], [4.712, 8.009, 17.906], [4.025, 2.714, 23.596], [5.498, 6.178, 22.086], [2.017, 7.623, 17.735], [9.558, 7.944, 21.33], [3.663, 4.094, 19.497], [4.776, 3.985, 17.811], [2.139, 4.509, 18.221], [1.827, 6.698, 20.205], [2.918, 7.74, 23.342], [7.26, 4.617, 18.336], [1.13, 4.39, 21.903], [5.392, 2.644, 22.056], [7.852, 0.978, 23.234], [0.46, 6.386, 21.886], [9.863, 5.868, 20.046], [4.867, 0.801, 17.886], [8.908, 0.863, 19.289], [2.678, 4.393, 23.205], [3.479, 9.695, 23.791], [9.055, 3.894, 21.504], [7.26, 6.891, 20.997], [0.06, 2.588, 22.162], [3.76, 0.725, 19.545], [6.097, 8.126, 22.887], [6.946, 5.965, 23.583], [3.884, 4.297, 21.56], [6.412, 4.363, 21.679], [5.595, 6.026, 15.94], [8.812, 9.498, 23.196], [1.224, 8.335, 22.433], [0.841, 6.131, 18.512], [7.737, 2.492, 19.668], [6.274, 9.432, 18.11], [8.925, 4.115, 19.466], [8.073, 7.599, 22.757], [9.768, 1.61, 17.613], [9.221, 2.647, 23.715], [6.514, 2.473, 16.145], [1.547, 2.723, 23.768], [1.648, 6.149, 23.647], [1.202, 0.731, 22.227], [4.95, 9.556, 20.081], [8.587, 7.634, 19.509], [10.387, 2.518, 19.91], [4.537, 6.025, 19.618], [10.309, 9.828, 21.634], [3.952, 7.767, 21.684], [2.487, 2.34, 19.562], [6.325, 2.602, 18.189], [6.236, 0.034, 23.973], [5.745, 6.012, 17.852], [7.82, 9.496, 19.57], [6.98, 9.385, 16.232], [1.987, 1.163, 17.106], [3.452, 7.96, 19.48], [0.967, 2.646, 18.172], [10.18, 9.702, 16.329], [7.984, 4.291, 23.081], [10.385, 10.014, 19.714], [6.515, 0.916, 21.669], [2.51, 9.749, 19.044], [2.265, 9.232, 15.215], [6.746, 2.73, 23.564], [9.376, 6.023, 23.093], [3.902, 0.918, 21.72], [4.103, 6.006, 23.605], [1.476, 9.617, 17.033], [2.777, 1.114, 23.366], [5.042, 2.527, 19.919], [4.133, 1.893, 15.725], [3.152, 6.369, 15.421], [7.19, 4.52, 14.855], [0.64, 1.098, 12.251], [8.339, 0.741, 15.773], [10.446, 9.391, 12.579], [5.929, 8.223, 14.326], [3.462, 3.924, 14.601], [9.853, 7.381, 17.983], [7.133, 7.439, 18.168], [7.352, 0.761, 17.958], [10.212, 4.353, 17.922], [0.511, 2.385, 14.372], [8.981, 7.612, 15.786]]}, "structure_after_r2SCAN": {"cell_angstrom": [10.5, 10.5, 29.0], "elements": "O O O Si O O O Si Si Si O O O O Si O O O O O O O O O O Si Si O O O Si Si O Si O O Si O O O Si Si Si O Si O O Si O O O O O O O O Si O Si O O Si Si O Si O Si Si O Si O O O Hf O O Hf O O Hf O O O Hf O O Hf Hf Hf O O Hf Hf O O O Hf Hf O O O O O O O Hf O Hf Hf Hf O O O O O O O Hf O O Hf O O Hf O Hf O O O Hf Hf O Hf O O O O O O O O Hf Hf O La Tl Tl O La Tl Tl O O O O O Tl Tl", "tags": "10011101101011011000001010011010111000100000101001110010001011000011011122122111111212222111221121222212211112121222111122112111111121211222212111111111111111", "positions_angstrom": [[7.343, 10.342, 11.779], [8.244, 7.063, 5.027], [1.873, 1.411, 6.846], [3.451, 4.005, 12.991], [3.457, 5.535, 12.336], [2.279, 6.377, 10.071], [1.326, 9.439, 7.115], [6.487, 6.29, 10.47], [9.912, 2.601, 9.529], [7.905, 9.722, 8.322], [7.239, 2.55, 12.081], [9.821, 8.393, 6.305], [6.688, 5.087, 11.565], [2.132, 3.292, 12.362], [4.308, 3.884, 6.235], [3.053, 1.192, 11.056], [5.788, 3.179, 9.953], [9.495, 9.501, 8.652], [7.973, 9.884, 5.111], [5.726, 4.216, 5.512], [7.394, 2.097, 5.379], [3.8, 10.243, 7.34], [8.88, 1.036, 13.335], [7.485, 3.846, 7.428], [7.388, 5.947, 9.164], [7.238, 3.66, 5.815], [0.405, 1.994, 6.595], [0.9, 2.679, 10.159], [4.889, 6.304, 10.16], [1.698, 5.361, 7.582], [3.132, 10.143, 13.976], [2.68, 9.256, 7.963], [3.418, 4.096, 10.183], [3.295, 10.091, 11.001], [8.985, 1.603, 10.468], [7.784, 0.582, 7.441], [1.443, 4.853, 6.051], [3.001, 4.612, 5.541], [4.871, 3.347, 12.498], [8.394, 4.509, 5.037], [8.338, 4.94, 8.286], [3.43, 1.327, 7.236], [1.965, 6.646, 8.521], [0.536, 7.417, 8.578], [6.422, 9.362, 10.894], [4.382, 4.26, 7.839], [9.23, 4.091, 9.365], [0.031, 8.687, 7.708], [7.431, 8.528, 7.284], [2.572, 9.57, 9.609], [4.698, 10.291, 14.338], [4.853, 9.648, 11.022], [0.649, 3.451, 5.958], [0.347, 5.81, 5.248], [6.788, 9.793, 9.407], [4.195, 2.248, 6.148], [9.213, 5.822, 5.563], [9.158, 5.789, 7.19], [6.14, 3.538, 11.508], [9.852, 1.128, 5.715], [2.628, 1.168, 14.107], [1.686, 2.014, 11.433], [8.248, 0.815, 5.887], [3.086, 7.684, 7.902], [8.273, 8.459, 5.868], [10.147, 2.132, 7.991], [3.529, 5.621, 10.72], [4.38, 3.322, 9.158], [3.798, 1.894, 8.708], [8.204, 1.257, 11.904], [2.773, 9.491, 12.455], [6.825, 7.777, 11.066], [9.336, 1.012, 21.514], [5.413, 9.848, 22.214], [4.817, 7.993, 17.721], [4.139, 2.706, 23.412], [5.612, 6.169, 21.902], [2.134, 7.602, 17.567], [9.673, 7.939, 21.147], [3.76, 4.091, 19.321], [4.873, 3.971, 17.64], [2.236, 4.492, 18.049], [1.943, 6.669, 20.023], [3.032, 7.731, 23.158], [7.367, 4.613, 18.157], [1.244, 4.382, 21.719], [5.506, 2.636, 21.872], [7.966, 0.969, 23.05], [0.574, 6.378, 21.702], [9.978, 5.864, 19.858], [4.946, 0.805, 17.708], [8.993, 0.858, 19.16], [2.792, 4.385, 23.021], [3.593, 9.686, 23.607], [9.173, 3.896, 21.327], [7.374, 6.874, 20.814], [0.174, 2.58, 21.978], [3.852, 0.72, 19.369], [6.211, 8.117, 22.703], [7.061, 5.956, 23.399], [3.998, 4.289, 21.376], [6.526, 4.354, 21.495], [5.709, 5.999, 15.763], [8.926, 9.49, 23.012], [1.338, 8.326, 22.249], [0.95, 6.116, 18.33], [7.844, 2.506, 19.515], [6.374, 9.413, 17.982], [9.028, 4.116, 19.294], [8.187, 7.59, 22.573], [9.851, 1.594, 17.482], [9.335, 2.639, 23.531], [6.629, 2.471, 16.0], [1.661, 2.715, 23.584], [1.762, 6.14, 23.463], [1.316, 0.723, 22.043], [5.067, 9.554, 19.89], [8.703, 7.619, 19.331], [10.493, 2.525, 19.746], [4.645, 6.013, 19.431], [10.423, 9.819, 21.45], [4.066, 7.759, 21.5], [2.589, 2.334, 19.403], [6.432, 2.607, 18.049], [6.35, 0.026, 23.789], [5.851, 6.001, 17.674], [7.947, 9.477, 19.421], [7.09, 9.368, 16.104], [2.066, 1.142, 16.979], [3.561, 7.935, 19.302], [1.067, 2.639, 18.019], [10.28, 9.698, 16.135], [8.098, 4.282, 22.897], [10.505, 10.021, 19.529], [6.629, 0.908, 21.485], [2.616, 9.726, 18.898], [2.388, 9.253, 15.135], [6.86, 2.721, 23.38], [9.491, 6.015, 22.909], [4.016, 0.91, 21.536], [4.217, 5.997, 23.421], [1.546, 9.613, 16.927], [2.891, 1.105, 23.182], [5.144, 2.519, 19.745], [4.266, 1.938, 15.585], [3.246, 6.491, 15.264], [7.421, 4.549, 14.807], [0.677, 1.088, 12.216], [8.422, 0.73, 15.672], [10.486, 9.395, 12.645], [6.033, 8.229, 14.226], [3.397, 3.953, 14.573], [9.972, 7.388, 17.796], [7.236, 7.423, 18.015], [7.417, 0.748, 17.856], [10.304, 4.34, 17.737], [0.625, 2.413, 14.349], [9.1, 7.617, 15.607]]}, "run_times": ["melt and quench of 2 cells with the learned potential PET-MAD, 64 runs (158 atoms): 2,806 to 4,915 s each on 4 vCPUs (AMD EPYC, Intel Xeon).", "r²SCAN relaxation, 125 runs (158 atoms): 82 to 870 s each on 16 vCPUs (AMD EPYC, Intel Xeon).", "HSE06 single point, 4 runs (158 atoms): 416 to 994 s each on 16 vCPUs (AMD EPYC, Intel Xeon)."]}